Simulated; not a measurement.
{"formula": "SrNi2P4", "space_group": "Fddd", "property": "thermal expansion", "method": {"name": "the quasi-harmonic approximation to first order (Grüneisen's relation), by finite displacements in r²SCAN", "program": "The DFT code for the forces and stresses, with our own scripts for the phonons and their sums", "known_error": "In our test of r²SCAN on 24 metals, mostly elements, the mean coefficient near 300 K was typically 10% from the measured one, and nine in ten were within 27%, while along an axis r²SCAN and PBEsol differed by up to 7 × 10⁻⁶/K in seven metals, and by 17 in a layered one."}, "notes": ["The phonons are frozen waves at 3 special wavevectors, in supercells of up to 28 atoms, with the crystal pulled and pushed by up to 0.8%.", "The modes and the stiffness are kept as at 0 K, so above 300 K a real crystal's coefficient usually rises further than these do.", "The full quasi-harmonic approximation, which lets the crystal soften as it swells, is no surer than the first order. Here the full approximation takes each frequency as a straight line in the strain. In our test on seven cubic crystals, a fifth to a third of its rise over the first-order value came from that simplification.", "The listed modes are at the volume of 0 K, and their Grüneisen parameters are for pressure from all sides. A single mode's is less sure than a group's, above all at a low frequency.", "In a metal the axes are much less sure than their mean.", "Left out are defects, melting and other changes of phase, and any anharmonicity beyond the modes' shift with strain.", "A mean coefficient is over the directions, and at one temperature unless a range is named. The bulk moduli are Reuss's bound. Those at 0 and 300 K are the static lattice's at those temperatures' volumes, so they have only the softening that comes from swelling. The modes are grouped by frequency, and their Grüneisen parameters are weighted by heat capacity. Those, the thermal pressures and any compliances are at the volume of 0 K with zero-point motion, and the mean coefficient is the thermal pressure over three times the modulus there.", "Wavevectors q are in the reciprocal axes of the conventional cell. After ≡ comes the shortest equivalent one."], "caution": "Some of these results are doubtful; see the notes after them.", "structure": {"origin_choice": 2, "cell": {"a": 5.188, "b": 9.526, "c": 18.895}, "sites": [["Sr", "8a", 0.125, 0.125, 0.125], ["Ni", "16g", 0.125, 0.125, 0.505], ["P", "32h", 0.0646, 0.3176, 0.5681]], "relaxed_in": "r²SCAN", "starting_structure": "a calculated one from the Materials Project"}, "values": {"mean_linear_expansion_at_300_K_1e-6_per_K": 10.9, "expansion_by_axis_at_300_K_1e-6_per_K": {"a": 11.7, "b": 15.9, "c": 5.0}, "thermal_pressure_by_axis_at_300_K_MPa_per_K": {"a": 3.5, "b": 3.9, "c": 2.9}, "compliances_at_0_K_per_TPa": {"S11": 6.26, "S22": 7.07, "S33": 6.45, "S12": -1.56, "S13": -1.43, "S23": -2.22}, "mean_linear_expansion_by_temperature_1e-6_per_K": {"100 K": 5.3, "200 K": 9.3, "300 K": 10.9, "400 K": 11.6, "500 K": 11.9, "700 K": 12.3, "1000 K": 12.6, "1300 K": null}, "mean_linear_expansion_from_300_to_1000_K_1e-6_per_K": 12.1, "fully_quasi_harmonic_expansion_at_300_K_1e-6_per_K": 11.5, "electrons_part_of_expansion_1e-6_per_K": 0.1, "mean_gruneisen_parameter_at_300_K": 1.58, "mean_frequency_by_third_of_the_modes_cm-1": {"lowest": 114, "middle": 240, "highest": 365}, "gruneisen_parameter_by_third_of_the_modes": {"lowest": 1.6, "middle": 1.4, "highest": 1.9}, "part_of_mean_expansion_by_third_of_the_modes_1e-6_per_K": {"lowest": 3.9, "middle": 3.2, "highest": 3.7}, "thermal_pressure_at_300_K_MPa_per_K": 3.5, "zero_point_swelling_percent_of_volume": 0.67, "volume_at_300_K_Å3_per_atom": 16.89, "density_at_300_K_g_per_cm3": 4.62, "static_bulk_modulus_GPa": 110, "bulk_modulus_at_0_K_GPa": 107, "bulk_modulus_at_300_K_GPa": 104, "heat_capacity_at_constant_pressure_at_300_K_J_per_K_mol_atoms": 22.6, "specific_heat_at_300_K_J_per_g_K": 0.481, "electrons_part_of_heat_capacity_J_per_K_mol_atoms": 0.3, "calculated_wavevectors": [{"at": "q = (0, 0, 1)", "percent_of_zone": 25.0, "modes_as_cm-1_and_gruneisen_parameter": [[54, 1.0], [54, 1.0], [67, 0.9], [67, 0.9], [74, 2.2], [74, 2.2], [117, 1.5], [117, 1.5], [131, 1.6], [131, 1.6], [146, 1.9], [146, 1.9], [157, 1.8], [157, 1.8], [172, 1.35], [172, 1.35], [175, 0.93], [175, 0.93], [190, 0.25], [190, 0.25], [271, 1.58], [271, 1.58], [287, 1.88], [287, 1.88], [299, 1.68], [299, 1.68], [303, 1.57], [303, 1.57], [318, 1.38], [318, 1.38], [322, 1.15], [322, 1.15], [338, 1.82], [338, 1.82], [364, 2.21], [364, 2.21], [395, 2.57], [395, 2.57], [406, 1.81], [406, 1.81], [430, 2.06], [430, 2.06]]}, {"at": "q = (1, 0, 0) ≡ (0, 1, 1)", "percent_of_zone": 25.0, "modes_as_cm-1_and_gruneisen_parameter": [[61, 1.9], [61, 1.9], [94, 1.3], [94, 1.3], [110, 1.8], [110, 1.8], [114, 1.9], [114, 1.9], [128, 1.6], [128, 1.6], [145, 1.2], [145, 1.2], [149, 1.6], [149, 1.6], [164, 1.3], [164, 1.3], [180, 1.44], [180, 1.44], [210, 0.5], [210, 0.5], [253, 1.72], [253, 1.72], [264, 1.76], [264, 1.76], [296, 1.74], [296, 1.74], [303, 1.44], [303, 1.44], [311, 1.41], [311, 1.41], [314, 1.31], [314, 1.31], [336, 1.73], [336, 1.73], [366, 2.15], [366, 2.15], [384, 2.66], [384, 2.66], [411, 1.8], [411, 1.8], [422, 2.14], [422, 2.14]]}, {"at": "q = (1/2, 1/2, 1/2)", "percent_of_zone": 50.0, "modes_as_cm-1_and_gruneisen_parameter": [[66, 1.9], [67, 2.1], [97, 1.6], [99, 1.9], [109, 1.5], [117, 1.7], [118, 1.2], [124, 1.5], [128, 1.1], [135, 1.9], [138, 1.2], [143, 0.8], [148, 1.2], [168, 1.0], [168, 1.1], [172, 0.67], [176, 1.31], [185, 1.27], [213, 1.42], [216, 1.29], [225, 1.52], [231, 1.19], [284, 2.11], [284, 2.08], [287, 2.03], [290, 1.9], [305, 1.34], [310, 1.27], [312, 1.27], [314, 1.38], [324, 1.67], [326, 1.66], [329, 1.53], [333, 1.52], [364, 2.28], [365, 2.39], [372, 2.2], [375, 2.21], [415, 2.07], [421, 2.07], [429, 2.0], [435, 1.93]]}]}, "ground_state": {"method": "r²SCAN", "program": "dft", "energy_above_hull_meV_per_atom": 0, "magnetic_order": "none"}, "notes_on_the_results": {"notes": ["As a check, a set that samples the zone more coarsely (one special wavevector, in a supercell of 28 atoms) gives a mean coefficient of 11.2 × 10⁻⁶/K and a mean Grüneisen parameter of 1.62, both at 300 K. Along an axis the two sets' coefficients differ by up to 0.4 × 10⁻⁶/K. Both sets were chosen by the learned potential PET-MAD, which gives 10.1 × 10⁻⁶/K for the mean coefficient at 300 K, on a structure that the potential relaxed and DFT didn't.", "By 1300 K its length along an axis has changed by over 1.7%, beyond which this first-order theory isn't trusted. At face value, and if the crystal stays solid, its mean coefficient is 12.7 × 10⁻⁶/K at 1300 K, which isn't counted as a result.", "In the coarser set of wavevectors, the Grüneisen parameters of the groups of modes differ by up to 0.09, and their mean frequencies by up to 1%.", "No mode at these wavevectors has a negative Grüneisen parameter.", "In DFT the crystal has no imaginary mode at the wavevectors that were calculated for these numbers, near the volume that zero-point motion gives it. The electrons are smeared by 0.25 eV, which can hide an instability that comes from states near the Fermi level. The crystal is stable throughout the zone in the learned potential PET-MAD, on a structure that the potential relaxed and DFT didn't.", "A separate calculation of its harmonic spectrum, by frozen waves, found no imaginary mode at its own wavevectors."]}, "run_times": {"this_property": ["The learned potential PET-OMAD, relaxation, and quasi-harmonic phonons in supercells (14-atom unit cell): 2.7 min on 4 vCPUs (AMD EPYC).", "The learned potential PET-MAD, relaxation, and quasi-harmonic phonons in supercells (14-atom unit cell): 2.7 min on 4 vCPUs (AMD EPYC).", "The learned potential PET-OMat, relaxation, and quasi-harmonic phonons in supercells (14-atom unit cell): 2.8 min on 4 vCPUs (AMD EPYC).", "r²SCAN single point, 24 runs (14 atoms, 160 k-points): 18 to 39 s each on 4 vCPUs (AMD EPYC), summing to 12 min.", "r²SCAN single point, 198 runs (28 atoms): from 25 s (60 k-points) to 91 s (72 k-points) on 16 vCPUs, summing to 2.2 h.", "Together these used 36 vCPU-hours."]}}